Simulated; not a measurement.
{"formula": "La6Bi2SbSe3", "space_group": "C2/m", "property": "plasma frequency and Fermi velocity", "method": {"name": "r²SCAN+rVV10", "program": "The DFT code and BoltzTraP2 26.3.1", "known_error": "In our tests on 28 metals, its plasma frequencies missed the measured ones by 13% in the median and were mostly too high, most of all in the magnets Fe and FeSn, at 1.7 and 2.6 times the measured."}, "notes": ["BoltzTraP2 interpolated the bands from 10969 irreducible k-points. The sums over the Fermi surface are at 300 K, without spin–orbit coupling. The plasma frequency is Drude's, unscreened. All electrons are taken to have one mean free path λ, which isn't calculated. Correlations that make electrons heavier are left out."], "values": {"plasma_frequency_eV": 3.26, "rms_fermi_velocity_1e5_m_per_s": 5.3, "resistivity_times_mean_free_path_1e-16_ohm_m2": 25.5, "lowest_plasma_frequency_eV": 3.12, "highest_plasma_frequency_eV": 3.51, "resistivity_times_mean_free_path_along_best_axis_1e-16_ohm_m2": 22.1, "resistivity_times_mean_free_path_along_worst_axis_1e-16_ohm_m2": 27.9}, "structure": {"cell": {"a": 19.516, "b": 4.494, "c": 8.946, "beta": 102.89}, "sites": [["La", "4i", 0.1629, 0, 0.5928], ["La", "4i", 0.1685, 0, 0.0736], ["La", "4i", 0.4963, 0, 0.2535], ["Bi", "4i", 0.3333, 0, 0.666], ["Sb", "2a", 0, 0, 0], ["Se", "2c", 0, 0, 0.5], ["Se", "4i", 0.3328, 0, 0.1662]], "relaxed_in": "r²SCAN+rVV10", "starting_structure": "a calculated one from the Alexandria database"}, "ground_state": {"method": "r²SCAN+rVV10", "program": "dft", "energy_above_hull_meV_per_atom": 16, "magnetic_order": "none"}, "notes_on_the_results": {"notes": ["The plasma frequency is 3.51 eV at 17° from a, 3.13 at 17° from the normal to the ab plane and 3.12 along b, with a root mean square of 3.26. On their own k-mesh, these sums have 0.46 states per eV and atom at the Fermi level.", "The resistivity times λ is 22.1 × 10⁻¹⁶ Ω m² at 3° from [10−1], 27.4 at 25° from the normal to the ab plane and 27.9 along b, with a harmonic mean of 25.5."]}, "run_times": {"this_property": ["r²SCAN+rVV10 single point with band energies, 19 runs (12 atoms, 135 k-points): from 21 s (bands at 69 k-points) to 2.1 min (bands at 1,567 k-points) on 16 vCPUs (AMD EPYC), summing to 26 min.", "BoltzTraP2, band interpolation and Boltzmann transport, 4 runs (12 atoms, 5 bands): from 3 s (69 irreducible k-points) to 7 s (1,171 irreducible k-points) on 4 vCPUs (AMD EPYC), summing to 17 s.", "BoltzTraP2, band interpolation and Boltzmann transport, 2 runs (12 atoms, 5 bands): 80 s (4,057 irreducible k-points) and 5.3 min (10,969 irreducible k-points) on 32 vCPUs (AMD EPYC).", "Together these used 10 vCPU-hours."]}}